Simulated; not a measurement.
{"material": "monolayer SnSe on Zn(0001)", "family": "contacts to monolayer semiconductors", "design": {"channel": "SnSe", "contact": "Zn", "face": null}, "system": "monolayer SnSe on Zn(0001)", "channel": "SnSe", "contact": "Zn", "contact_structure": "hcp", "contact_face": "(0001)", "method": "One unstrained sheet on a slab of the contact, relaxed in r²SCAN+rVV10 by our DFT code, with 0.1 eV of Gaussian smearing, from a structure that the learned potential PET-MAD had chosen and relaxed. The free sheet's HSE06 band edges, with spin–orbit shifts from r²SCAN in VASP, are placed by the electrostatic potential at the sheet's innermost atoms. The values are the cells' weighted mean.", "check_against_measurements": {"summary": "Against published spectra of 18 monolayers on clean conductors (such as those of Bruix et al.), hole barriers were 0.20 eV off (root mean square, and 0.64 at worst), and the change from one channel to another 0.13 eV off, while three monolayer transistors' electron barriers (Xing et al. and Liu et al.) were 0.16 to 0.63 eV under the calculated ones. The change from one contact to another is much less sure: in those spectra it was 0.23 eV off, no better than predicting no change (0.20), and in devices, mostly of thicker flakes that were calculated as one sheet, it was 0.34 eV off against 0.42, a gain that rests on one laboratory's series, with only 5 of 14 large calculated changes measured at half their size or more. One more measured contact gave no result, as its relaxation didn't settle. A later comparison, with one spectrum each of MoSSe, WSSe, PtTe₂, phosphorene, arsenene and PbI₂ (such as that of Sakano et al.), was worse: their hole barriers were 0.38 eV off (0.73 for phosphorene), and a change of channel 0.41 eV, against 0.73 for predicting none. Beyond those, only the dichalcogenides of Mo and W, PtSe₂, InSe and GaSe were compared. The other properties, the metallic compounds and most of the other contacts weren't.", "properties": {"electron barrier": {"bar": "missed, with an error of 0.23 eV in a change of contact in spectra, against 0.20 for predicting no change, though it met the bar in devices and, over all the spectra, for a change of channel", "least_change_taken_as_resolved": "0.45 eV"}, "hole barrier": {"bar": "missed, with an error of 0.23 eV in a change of contact in spectra, against 0.20 for predicting no change, though it met the bar in devices and, over all the spectra, for a change of channel", "least_change_taken_as_resolved": "0.45 eV"}}, "failed": {"a barrier's change between two contacts, against spectra": "an error in a change of 0.23 eV, against a bar of 0.40 and 0.20 for predicting no change, though it beat that against devices"}}, "limits": "This is an ideal, clean and static contact to an undoped sheet, unlike a metal that is evaporated straight onto one. The free sheet's edges are moved rigidly, which leaves out the contact's screening of the gap and the mixing of their states. Barriers read from transistors can be far lower. Only pure Fe, Co and Ni have spin, and no charge density wave is looked for, though a contact's free top layer can relax into one. The sheet can shift one thin slab's work function by up to about 0.3 eV.", "definitions": "The electron barrier is the sheet's conduction edge less the Fermi level, and the hole barrier the Fermi level less its valence edge. The spacing is between the two facing planes of atoms. The work of separation parts the two without letting either relax.", "free_sheet": {"structure": "puckered", "lattice_A": [4.163, 4.5], "ionisation_energy_eV": 4.752, "electron_affinity_eV": 3.206}, "values": {"electron_barrier_eV": 0.696, "hole_barrier_eV": 0.849, "work_function_of_slab_underside_eV": 4.259, "vacuum_level_change_on_adding_sheet_eV": -0.206, "rigid_work_of_separation_J_per_m2": 0.57, "spacing_between_outer_planes_A": 3.021}, "cells": [{"contact_thickness": "4 planes", "contact_strains": [-0.0037, -0.0051], "area_A2": 93.68, "weight": 0.5, "values": {"electron_barrier_eV": 0.719, "hole_barrier_eV": 0.826, "work_function_of_slab_underside_eV": 4.291, "vacuum_level_change_on_adding_sheet_eV": -0.207, "rigid_work_of_separation_J_per_m2": 0.566, "spacing_between_outer_planes_A": 3.022}, "largest_force_eV_per_A": 0.029, "structure_from_learned_potential": {"cell_A": [[0.0, 4.5, 0.0], [-20.816, 0.0, 0.0], [0.0, 0.0, 27.388]], "symbols": ["Sn", "Sn", "Se", "Se", "Sn", "Sn", "Se", "Se", "Sn", "Sn", "Se", "Se", "Sn", "Sn", "Se", "Se", "Sn", "Sn", "Se", "Se", "Zn", "Zn", "Zn", "Zn", "Zn", "Zn", "Zn", "Zn", "Zn", "Zn", "Zn", "Zn", "Zn", "Zn", "Zn", "Zn", "Zn", "Zn", "Zn", "Zn", "Zn", "Zn", "Zn", "Zn", "Zn", "Zn", "Zn", "Zn", "Zn", "Zn", "Zn", "Zn", "Zn", "Zn", "Zn", "Zn", "Zn", "Zn", "Zn", "Zn", "Zn", "Zn", "Zn", "Zn", "Zn", "Zn", "Zn", "Zn", "Zn", "Zn", "Zn", "Zn", "Zn", "Zn", "Zn", "Zn", "Zn", "Zn", "Zn", "Zn", "Zn", "Zn", "Zn", "Zn"], "positions_A": [[-24.777, 4.047, 17.375], [-22.705, 6.314, 20.355], [-24.774, 4.435, 20.106], [-22.694, 6.655, 17.637], [-20.606, 4.026, 17.425], [-18.528, 6.322, 20.357], [-20.61, 4.445, 20.126], [-18.524, 6.652, 17.637], [-16.439, 4.031, 17.404], [-14.37, 6.308, 20.388], [-16.448, 4.441, 20.119], [-14.365, 6.651, 17.679], [-12.288, 4.03, 17.413], [-10.208, 6.324, 20.362], [-12.283, 4.442, 20.126], [-10.208, 6.653, 17.642], [-8.124, 4.027, 17.427], [-6.033, 6.311, 20.366], [-8.123, 4.444, 20.129], [-6.043, 6.654, 17.649], [-1.313, 2.239, 14.498], [0.003, 0.006, 14.566], [-3.906, 2.233, 14.213], [-2.59, -0.012, 14.296], [-6.497, 2.242, 14.528], [-5.218, -0.008, 14.336], [-9.105, 2.24, 14.32], [-7.814, 0.005, 14.564], [-11.719, 2.237, 14.25], [-10.406, -0.012, 14.242], [-14.314, 2.245, 14.52], [-13.006, 0.001, 14.532], [-16.906, 2.236, 14.231], [-15.619, -0.001, 14.506], [-19.516, 2.241, 14.36], [-18.224, -0.011, 14.247], [-1.301, 0.75, 11.868], [0.0, 3.0, 11.868], [-3.903, 0.75, 11.868], [-2.602, 3.0, 11.868], [-6.505, 0.75, 11.868], [-5.204, 3.0, 11.868], [-9.107, 0.75, 11.868], [-7.806, 3.0, 11.868], [-11.709, 0.75, 11.868], [-10.408, 3.0, 11.868], [-14.311, 0.75, 11.868], [-13.01, 3.0, 11.868], [-16.913, 0.75, 11.868], [-15.612, 3.0, 11.868], [-19.515, 0.75, 11.868], [-18.214, 3.0, 11.868], [-1.301, 2.25, 9.456], [0.0, 0.0, 9.456], [-3.903, 2.25, 9.456], [-2.602, 0.0, 9.456], [-6.505, 2.25, 9.456], [-5.204, 0.0, 9.456], [-9.107, 2.25, 9.456], [-7.806, 0.0, 9.456], [-11.709, 2.25, 9.456], [-10.408, 0.0, 9.456], [-14.311, 2.25, 9.456], [-13.01, 0.0, 9.456], [-16.913, 2.25, 9.456], [-15.612, 0.0, 9.456], [-19.515, 2.25, 9.456], [-18.214, 0.0, 9.456], [-1.301, 0.75, 7.0], [0.0, 3.0, 7.0], [-3.903, 0.75, 7.0], [-2.602, 3.0, 7.0], [-6.505, 0.75, 7.0], [-5.204, 3.0, 7.0], [-9.107, 0.75, 7.0], [-7.806, 3.0, 7.0], [-11.709, 0.75, 7.0], [-10.408, 3.0, 7.0], [-14.311, 0.75, 7.0], [-13.01, 3.0, 7.0], [-16.913, 0.75, 7.0], [-15.612, 3.0, 7.0], [-19.515, 0.75, 7.0], [-18.214, 3.0, 7.0]]}, "structure_after_dft": {"cell_A": [[0.0, 4.5, 0.0], [-20.816, 0.0, 0.0], [0.0, 0.0, 27.388]], "symbols": ["Sn", "Sn", "Se", "Se", "Sn", "Sn", "Se", "Se", "Sn", "Sn", "Se", "Se", "Sn", "Sn", "Se", "Se", "Sn", "Sn", "Se", "Se", "Zn", "Zn", "Zn", "Zn", "Zn", "Zn", "Zn", "Zn", "Zn", "Zn", "Zn", "Zn", "Zn", "Zn", "Zn", "Zn", "Zn", "Zn", "Zn", "Zn", "Zn", "Zn", "Zn", "Zn", "Zn", "Zn", "Zn", "Zn", "Zn", "Zn", "Zn", "Zn", "Zn", "Zn", "Zn", "Zn", "Zn", "Zn", "Zn", "Zn", "Zn", "Zn", "Zn", "Zn", "Zn", "Zn", "Zn", "Zn", "Zn", "Zn", "Zn", "Zn", "Zn", "Zn", "Zn", "Zn", "Zn", "Zn", "Zn", "Zn", "Zn", "Zn", "Zn", "Zn"], "positions_A": [[-24.783, 4.097, 17.33], [-22.696, 6.34, 20.266], [-24.777, 4.474, 20.045], [-22.695, 6.702, 17.562], [-20.623, 4.09, 17.342], [-18.529, 6.353, 20.245], [-20.611, 4.478, 20.046], [-18.53, 6.708, 17.537], [-16.428, 4.099, 17.328], [-14.368, 6.33, 20.283], [-16.453, 4.475, 20.042], [-14.368, 6.698, 17.583], [-12.308, 4.097, 17.329], [-10.208, 6.355, 20.241], [-12.284, 4.475, 20.041], [-10.208, 6.707, 17.532], [-8.11, 4.089, 17.34], [-6.044, 6.336, 20.275], [-8.129, 4.477, 20.045], [-6.046, 6.698, 17.573], [-1.309, 2.228, 14.39], [0.001, -0.012, 14.418], [-3.902, 2.229, 14.204], [-2.596, -0.015, 14.248], [-6.496, 2.227, 14.391], [-5.202, -0.015, 14.292], [-9.11, 2.227, 14.293], [-7.807, -0.014, 14.414], [-11.709, 2.227, 14.233], [-10.402, -0.016, 14.202], [-14.312, 2.224, 14.446], [-13.006, -0.017, 14.36], [-16.912, 2.227, 14.222], [-15.614, -0.017, 14.339], [-19.508, 2.227, 14.326], [-18.22, -0.015, 14.206], [-1.301, 0.75, 11.881], [0.0, 3.0, 11.881], [-3.903, 0.75, 11.881], [-2.602, 3.0, 11.881], [-6.505, 0.75, 11.881], [-5.204, 3.0, 11.881], [-9.107, 0.75, 11.881], [-7.806, 3.0, 11.881], [-11.709, 0.75, 11.881], [-10.408, 3.0, 11.881], [-14.311, 0.75, 11.881], [-13.01, 3.0, 11.881], [-16.913, 0.75, 11.881], [-15.612, 3.0, 11.881], [-19.515, 0.75, 11.881], [-18.214, 3.0, 11.881], [-1.301, 2.25, 9.522], [0.0, 0.0, 9.522], [-3.903, 2.25, 9.522], [-2.602, 0.0, 9.522], [-6.505, 2.25, 9.522], [-5.204, 0.0, 9.522], [-9.107, 2.25, 9.522], [-7.806, 0.0, 9.522], [-11.709, 2.25, 9.522], [-10.408, 0.0, 9.522], [-14.311, 2.25, 9.522], [-13.01, 0.0, 9.522], [-16.913, 2.25, 9.522], [-15.612, 0.0, 9.522], [-19.515, 2.25, 9.522], [-18.214, 0.0, 9.522], [-1.301, 0.75, 7.107], [0.0, 3.0, 7.107], [-3.903, 0.75, 7.107], [-2.602, 3.0, 7.107], [-6.505, 0.75, 7.107], [-5.204, 3.0, 7.107], [-9.107, 0.75, 7.107], [-7.806, 3.0, 7.107], [-11.709, 0.75, 7.107], [-10.408, 3.0, 7.107], [-14.311, 0.75, 7.107], [-13.01, 3.0, 7.107], [-16.913, 0.75, 7.107], [-15.612, 3.0, 7.107], [-19.515, 0.75, 7.107], [-18.214, 3.0, 7.107]]}}, {"contact_thickness": "5 planes", "contact_strains": [-0.0037, -0.0051], "area_A2": 93.68, "weight": 0.5, "values": {"electron_barrier_eV": 0.672, "hole_barrier_eV": 0.873, "work_function_of_slab_underside_eV": 4.227, "vacuum_level_change_on_adding_sheet_eV": -0.206, "rigid_work_of_separation_J_per_m2": 0.574, "spacing_between_outer_planes_A": 3.02}, "largest_force_eV_per_A": 0.016, "structure_from_learned_potential": {"cell_A": [[0.0, 4.5, 0.0], [-20.816, 0.0, 0.0], [0.0, 0.0, 29.836]], "symbols": ["Sn", "Sn", "Se", "Se", "Sn", "Sn", "Se", "Se", "Sn", "Sn", "Se", "Se", "Sn", "Sn", "Se", "Se", "Sn", "Sn", "Se", "Se", "Zn", "Zn", "Zn", "Zn", "Zn", "Zn", "Zn", "Zn", "Zn", "Zn", "Zn", "Zn", "Zn", "Zn", "Zn", "Zn", "Zn", "Zn", "Zn", "Zn", "Zn", "Zn", "Zn", "Zn", "Zn", "Zn", "Zn", "Zn", "Zn", "Zn", "Zn", "Zn", "Zn", "Zn", "Zn", "Zn", "Zn", "Zn", "Zn", "Zn", "Zn", "Zn", "Zn", "Zn", "Zn", "Zn", "Zn", "Zn", "Zn", "Zn", "Zn", "Zn", "Zn", "Zn", "Zn", "Zn", "Zn", "Zn", "Zn", "Zn", "Zn", "Zn", "Zn", "Zn", "Zn", "Zn", "Zn", "Zn", "Zn", "Zn", "Zn", "Zn", "Zn", "Zn", "Zn", "Zn", "Zn", "Zn", "Zn", "Zn"], "positions_A": [[-24.765, 4.055, 19.815], [-22.692, 6.316, 22.798], [-24.761, 4.439, 22.545], [-22.682, 6.661, 20.077], [-20.593, 4.033, 19.867], [-18.517, 6.328, 22.798], [-20.597, 4.449, 22.571], [-18.51, 6.656, 20.074], [-16.426, 4.036, 19.848], [-14.357, 6.308, 22.836], [-16.437, 4.446, 22.562], [-14.353, 6.656, 20.125], [-12.277, 4.036, 19.855], [-10.196, 6.329, 22.802], [-12.269, 4.446, 22.568], [-10.198, 6.656, 20.078], [-8.113, 4.033, 19.869], [-6.021, 6.313, 22.809], [-8.11, 4.449, 22.574], [-6.031, 6.66, 20.089], [-1.314, 2.238, 16.974], [0.003, 0.004, 17.008], [-3.906, 2.231, 16.666], [-2.589, -0.013, 16.746], [-6.496, 2.24, 16.996], [-5.218, -0.01, 16.782], [-9.105, 2.238, 16.786], [-7.813, 0.004, 17.009], [-11.719, 2.235, 16.705], [-10.406, -0.013, 16.687], [-14.314, 2.242, 16.99], [-13.006, -0.001, 16.981], [-16.906, 2.234, 16.689], [-15.619, -0.004, 16.963], [-19.516, 2.239, 16.82], [-18.223, -0.013, 16.69], [-1.301, 0.75, 14.305], [0.0, 3.0, 14.305], [-3.903, 0.75, 14.305], [-2.602, 3.0, 14.305], [-6.505, 0.75, 14.305], [-5.204, 3.0, 14.305], [-9.107, 0.75, 14.305], [-7.806, 3.0, 14.305], [-11.709, 0.75, 14.305], [-10.408, 3.0, 14.305], [-14.311, 0.75, 14.305], [-13.01, 3.0, 14.305], [-16.913, 0.75, 14.305], [-15.612, 3.0, 14.305], [-19.515, 0.75, 14.305], [-18.214, 3.0, 14.305], [-1.301, 2.25, 11.88], [0.0, 0.0, 11.88], [-3.903, 2.25, 11.88], [-2.602, 0.0, 11.88], [-6.505, 2.25, 11.88], [-5.204, 0.0, 11.88], [-9.107, 2.25, 11.88], [-7.806, 0.0, 11.88], [-11.709, 2.25, 11.88], [-10.408, 0.0, 11.88], [-14.311, 2.25, 11.88], [-13.01, 0.0, 11.88], [-16.913, 2.25, 11.88], [-15.612, 0.0, 11.88], [-19.515, 2.25, 11.88], [-18.214, 0.0, 11.88], [-1.301, 0.75, 9.464], [0.0, 3.0, 9.464], [-3.903, 0.75, 9.464], [-2.602, 3.0, 9.464], [-6.505, 0.75, 9.464], [-5.204, 3.0, 9.464], [-9.107, 0.75, 9.464], [-7.806, 3.0, 9.464], [-11.709, 0.75, 9.464], [-10.408, 3.0, 9.464], [-14.311, 0.75, 9.464], [-13.01, 3.0, 9.464], [-16.913, 0.75, 9.464], [-15.612, 3.0, 9.464], [-19.515, 0.75, 9.464], [-18.214, 3.0, 9.464], [-1.301, 2.25, 7.0], [0.0, 0.0, 7.0], [-3.903, 2.25, 7.0], [-2.602, 0.0, 7.0], [-6.505, 2.25, 7.0], [-5.204, 0.0, 7.0], [-9.107, 2.25, 7.0], [-7.806, 0.0, 7.0], [-11.709, 2.25, 7.0], [-10.408, 0.0, 7.0], [-14.311, 2.25, 7.0], [-13.01, 0.0, 7.0], [-16.913, 2.25, 7.0], [-15.612, 0.0, 7.0], [-19.515, 2.25, 7.0], [-18.214, 0.0, 7.0]]}, "structure_after_dft": {"cell_A": [[0.0, 4.5, 0.0], [-20.816, 0.0, 0.0], [0.0, 0.0, 29.836]], "symbols": ["Sn", "Sn", "Se", "Se", "Sn", "Sn", "Se", "Se", "Sn", "Sn", "Se", "Se", "Sn", "Sn", "Se", "Se", "Sn", "Sn", "Se", "Se", "Zn", "Zn", "Zn", "Zn", "Zn", "Zn", "Zn", "Zn", "Zn", "Zn", "Zn", "Zn", "Zn", "Zn", "Zn", "Zn", "Zn", "Zn", "Zn", "Zn", "Zn", "Zn", "Zn", "Zn", "Zn", "Zn", "Zn", "Zn", "Zn", "Zn", "Zn", "Zn", "Zn", "Zn", "Zn", "Zn", "Zn", "Zn", "Zn", "Zn", "Zn", "Zn", "Zn", "Zn", "Zn", "Zn", "Zn", "Zn", "Zn", "Zn", "Zn", "Zn", "Zn", "Zn", "Zn", "Zn", "Zn", "Zn", "Zn", "Zn", "Zn", "Zn", "Zn", "Zn", "Zn", "Zn", "Zn", "Zn", "Zn", "Zn", "Zn", "Zn", "Zn", "Zn", "Zn", "Zn", "Zn", "Zn", "Zn", "Zn"], "positions_A": [[-24.769, 4.135, 19.72], [-22.684, 6.368, 22.647], [-24.765, 4.5, 22.436], [-22.682, 6.733, 19.942], [-20.608, 4.123, 19.725], [-18.52, 6.381, 22.629], [-20.599, 4.505, 22.431], [-18.518, 6.736, 19.92], [-16.418, 4.128, 19.725], [-14.356, 6.357, 22.674], [-16.442, 4.502, 22.437], [-14.357, 6.728, 19.973], [-12.298, 4.128, 19.723], [-10.195, 6.383, 22.625], [-12.272, 4.502, 22.436], [-10.197, 6.736, 19.915], [-8.103, 4.123, 19.724], [-6.033, 6.366, 22.652], [-8.117, 4.504, 22.431], [-6.034, 6.731, 19.949], [-1.313, 2.242, 16.794], [0.001, 0.002, 16.792], [-3.903, 2.242, 16.601], [-2.596, -0.004, 16.638], [-6.496, 2.241, 16.8], [-5.208, -0.004, 16.659], [-9.112, 2.241, 16.684], [-7.809, 0.001, 16.788], [-11.712, 2.241, 16.628], [-10.406, -0.006, 16.599], [-14.313, 2.242, 16.846], [-13.009, -0.002, 16.754], [-16.911, 2.242, 16.619], [-15.617, -0.002, 16.748], [-19.511, 2.242, 16.698], [-18.218, -0.005, 16.602], [-1.301, 0.75, 14.274], [0.0, 3.0, 14.274], [-3.903, 0.75, 14.274], [-2.602, 3.0, 14.274], [-6.505, 0.75, 14.274], [-5.204, 3.0, 14.274], [-9.107, 0.75, 14.274], [-7.806, 3.0, 14.274], [-11.709, 0.75, 14.274], [-10.408, 3.0, 14.274], [-14.311, 0.75, 14.274], [-13.01, 3.0, 14.274], [-16.913, 0.75, 14.274], [-15.612, 3.0, 14.274], [-19.515, 0.75, 14.274], [-18.214, 3.0, 14.274], [-1.301, 2.25, 11.928], [0.0, 0.0, 11.928], [-3.903, 2.25, 11.928], [-2.602, 0.0, 11.928], [-6.505, 2.25, 11.928], [-5.204, 0.0, 11.928], [-9.107, 2.25, 11.928], [-7.806, 0.0, 11.928], [-11.709, 2.25, 11.928], [-10.408, 0.0, 11.928], [-14.311, 2.25, 11.928], [-13.01, 0.0, 11.928], [-16.913, 2.25, 11.928], [-15.612, 0.0, 11.928], [-19.515, 2.25, 11.928], [-18.214, 0.0, 11.928], [-1.301, 0.75, 9.589], [0.0, 3.0, 9.589], [-3.903, 0.75, 9.589], [-2.602, 3.0, 9.589], [-6.505, 0.75, 9.589], [-5.204, 3.0, 9.589], [-9.107, 0.75, 9.589], [-7.806, 3.0, 9.589], [-11.709, 0.75, 9.589], [-10.408, 3.0, 9.589], [-14.311, 0.75, 9.589], [-13.01, 3.0, 9.589], [-16.913, 0.75, 9.589], [-15.612, 3.0, 9.589], [-19.515, 0.75, 9.589], [-18.214, 3.0, 9.589], [-1.301, 2.25, 7.183], [0.0, 0.0, 7.183], [-3.903, 2.25, 7.183], [-2.602, 0.0, 7.183], [-6.505, 2.25, 7.183], [-5.204, 0.0, 7.183], [-9.107, 2.25, 7.183], [-7.806, 0.0, 7.183], [-11.709, 2.25, 7.183], [-10.408, 0.0, 7.183], [-14.311, 2.25, 7.183], [-13.01, 0.0, 7.183], [-16.913, 2.25, 7.183], [-15.612, 0.0, 7.183], [-19.515, 2.25, 7.183], [-18.214, 0.0, 7.183]]}}], "run_times": ["starting structure from the learned potential PET-MAD, 2 runs (84 to 100 atoms): 57 to 62 s each on 16 vCPUs (AMD EPYC).", "r²SCAN+rVV10 relaxation in our DFT code (84 atoms): 953 s on 16 vCPUs (Intel Xeon).", "r²SCAN+rVV10 single point in our DFT code, 2 runs (84 to 100 atoms): 104 to 271 s each on 60 vCPUs (AMD EPYC, Intel Xeon).", "r²SCAN+rVV10 single points on the whole and its two parts in our DFT code (84 atoms): 485 s on 16 vCPUs (AMD EPYC).", "r²SCAN+rVV10 relaxation in our DFT code (100 atoms): 467 s on 60 vCPUs (AMD EPYC).", "r²SCAN+rVV10 single points on the whole and its two parts in our DFT code (100 atoms): 508 s on 60 vCPUs (Intel Xeon)."]}